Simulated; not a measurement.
{"material": "amorphous Si₄₁Al₃₀La₂₉ oxynitride with 32% N", "nominal_atomic_percent": {"Al": 12.15, "La": 11.74, "N": 19.04, "O": 40.47, "Si": 16.6}, "how_its_cells_were_made": "The learned potential PET-MAD-S 1.6 cooled 6 melts of about 100 atoms (starting temperature 3700 to 4400 K) at 81 to 96 K/ps, with its pressure corrected to DFT's, to 45% of their starting temperature, and then to 300 K in a few ps. VASP, in r²SCAN+rVV10 without spin, then relaxed each glass's atoms and volume at 0 K. Springs kept the hot anions from pairing. So fast a quench leaves more disorder than a real glass has, and the composition may really crystallise or unmix.", "cell": "Number 2 of 6. One cell's values scatter about the glass's.", "atoms_in_the_cell": {"Al": 12, "La": 13, "N": 19, "O": 41, "Si": 16}, "structure": {"method": "A learned potential's quench, last relaxed in r²SCAN+rVV10 by our DFT code.", "cubic_cell_side_angstrom": 11.272, "positions_angstrom": {"Al": [[5.83, 9.46, 0.99], [5.29, 2.47, 2.18], [7.69, 1.96, 3.19], [5.98, 1.43, 5.01], [0.24, 1.64, 8.71], [4.25, 11.03, 3.05], [0.16, 4.71, 4.56], [2.52, 2.28, 10.03], [9.07, 10.87, 10.07], [10.23, 9.08, 3.26], [9.46, 0.28, 5.07], [0.39, 9.51, 6.04]], "La": [[6.92, 5.88, 0.95], [6.73, 1.79, 8.43], [3.79, 7.62, 10.51], [7.17, 9.4, 4.39], [3.78, 11.22, 6.72], [0.66, 5.01, 9.22], [5.99, 5.12, 4.92], [1.73, 11.09, 0.83], [10.12, 2.59, 0.13], [9.51, 3.58, 6.72], [3.26, 3.78, 6.78], [10.01, 8.15, 8.44], [1.87, 4.46, 1.76]], "N": [[9.7, 5.77, 8.19], [8.14, 10.24, 8.57], [8.36, 1.19, 10.63], [5.29, 5.43, 10.24], [10.91, 1.43, 4.71], [7.31, 4.24, 8.49], [5.28, 10.67, 8.77], [3.03, 3.51, 11.18], [8.67, 1.36, 6.89], [0.57, 3.73, 6.07], [8.75, 5.07, 10.85], [8.87, 7.9, 3.64], [0.87, 8.38, 7.44], [10.7, 7.15, 10.79], [0.43, 8.91, 4.3], [9.97, 10.21, 6.38], [0.13, 4.62, 0.27], [6.14, 2.83, 3.8], [5.17, 5.69, 7.34]], "O": [[5.52, 9.87, 2.63], [5.87, 7.5, 5.55], [3.01, 7.89, 4.13], [0.88, 1.51, 10.42], [6.36, 10.23, 6.49], [10.28, 0.29, 8.86], [5.66, 1.1, 10.79], [1.51, 8.99, 11.07], [10.21, 9.66, 10.56], [9.31, 10.54, 3.61], [3.76, 5.27, 4.38], [4.37, 10.06, 0.07], [2.21, 10.05, 5.58], [0.25, 1.36, 1.86], [9.58, 5.95, 1.9], [5.32, 1.94, 6.53], [5.86, 7.83, 0.52], [3.81, 8.17, 7.34], [2.5, 1.91, 5.53], [1.91, 2.95, 8.54], [7.62, 0.79, 4.51], [9.76, 5.3, 4.55], [0.26, 3.54, 3.22], [1.29, 5.86, 3.86], [7.19, 10.4, 0.45], [6.29, 8.15, 8.16], [2.41, 6.57, 8.82], [7.46, 5.63, 3.28], [11.02, 9.15, 1.65], [10.44, 3.06, 8.91], [5.28, 4.0, 1.27], [9.28, 2.39, 2.67], [6.85, 1.56, 1.67], [2.67, 10.2, 2.94], [3.52, 5.94, 0.79], [4.05, 1.22, 2.09], [4.79, 3.35, 8.61], [2.32, 6.32, 6.24], [3.22, 0.66, 9.94], [4.82, 0.15, 4.63], [0.7, 1.08, 7.12]], "Si": [[7.08, 0.73, 0.28], [10.84, 2.07, 3.16], [2.62, 6.4, 4.62], [8.99, 6.27, 3.43], [4.27, 4.6, 0.05], [11.19, 8.64, 0.13], [6.55, 9.8, 8.04], [2.03, 9.24, 4.13], [4.64, 11.21, 10.19], [10.17, 5.79, 0.36], [5.29, 7.36, 7.07], [0.88, 2.02, 5.8], [2.27, 7.47, 7.45], [5.64, 4.75, 8.71], [9.27, 11.21, 7.56], [8.58, 5.08, 9.19]]}}, "density": {"method": "The volume that VASP's r²SCAN+rVV10 gave after the learned potential's quench.", "known_error": "It was 4% from the measured density (root mean square) in 45 oxide glasses and dense films.", "g_per_cm3": 4.06}, "thermal_conductivity": {"method": "Calculated by the harmonic theory of Allen and Feldman, in r²SCAN+rVV10 without spin, by our plane-wave PAW DFT code. That relaxed the cell's atoms again at its volume, to 0.003 eV/Å, and found its force constants by perturbation theory, at 500 eV and Γ. They were interpolated to 4×4×4 wavevectors, with the long-ranged forces of the Born charges. A mode's diffusivity sums its couplings to the others by the heat flux, and we gave that sum's delta function a Gaussian's standard deviation of 1.3 meV, which is four spacings of the lower half of the modes. The modes have Bose–Einstein statistics, and the structure is frozen at every temperature. Anharmonicity, the long free paths of sound waves, any electrons' heat and a film's interfaces are left out.", "known_error": "It usually reads low, and it failed its check on films. For about 55 bulk oxide glasses at room temperature, it gave a median 0.8 of the measured value, and 0.65 to 1.1 for eight in ten. About a quarter of those were measured as diffusivities, which we multiplied by our own heat capacities. For 19 oxide and nitride films the median was 0.8 too, but that range was 0.5 to 1.6, and it predicted the changes between one laboratory's films no better than assuming none. In–Zn and In–Ga–Zn oxides read 0.45 to 0.75, and no oxide of Hf or Zr could be checked. Other temperatures are nearly unchecked, and the cold values can be much lower still, as Si₃N₄'s was at 100 K.", "at_300_k_w_per_m_k": 0.746, "along_x_y_and_z_at_300_k_w_per_m_k": [0.77, 0.71, 0.759], "by_temperature_w_per_m_k": {"100 K": 0.369, "150 K": 0.511, "200 K": 0.615, "250 K": 0.691, "300 K": 0.746, "400 K": 0.82, "500 K": 0.863, "600 K": 0.89}}, "dielectric_response": {"method": "Perturbation theory in r²SCAN+rVV10 by our DFT code, on a shifted 2×2×2 mesh, with the ions' part from the harmonic modes at Γ. One soft mode can dominate that part in a cell.", "known_error": "These weren't themselves checked against measurements. In 356 oxide cells both constants were a median 2% above those of a method in VASP, whose static constant erred by about 25% against measured oxides. That one was 1.6 to 1.8 times too high for five of nine films with much La or Zr, and only 0.4 to 0.6 of the four highest measured constants, those of Nb₂O₅, SrTa₂O₆, LaLuO₃ and a bismuth borate.", "electronic_dielectric_constant": 3.54, "static_dielectric_constant": 13.7, "mean_born_charges_e": {"Al": 2.68, "La": 3.92, "N": -2.47, "O": -2.09, "Si": 3.08}}, "run_times": ["r²SCAN+rVV10 relaxation, perturbation theory with a field and Allen–Feldman sums in our DFT code (101 atoms): 499 s on 16 vCPUs (AMD EPYC)."]}